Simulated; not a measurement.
{"formula": "LaPdAl3", "space_group": "I4mm", "property": "plasma frequency and Fermi velocity", "method": {"name": "r²SCAN", "program": "The DFT code and BoltzTraP2 26.3.1", "known_error": "In our tests on 28 metals, its plasma frequencies missed the measured ones by 13% in the median and were mostly too high, most of all in the magnets Fe and FeSn, at 1.7 and 2.6 times the measured."}, "notes": ["BoltzTraP2 interpolated the bands from 180 irreducible k-points. The sums over the Fermi surface are at 300 K, without spin–orbit coupling. The plasma frequency is Drude's, unscreened. All electrons are taken to have one mean free path λ, which isn't calculated. Correlations that make electrons heavier are left out."], "structure": {"cell": {"a": 4.352, "c": 10.799}, "sites": [["La", "2a", 0, 0, 0], ["Pd", "2a", 0, 0, 0.3594], ["Al", "2a", 0, 0, 0.5904], ["Al", "4b", 0, 0.5, 0.244]], "relaxed_in": "r²SCAN", "starting_structure": "a calculated one from the Alexandria database"}, "values": {"plasma_frequency_eV": 4.44, "rms_fermi_velocity_1e5_m_per_s": 5.75, "resistivity_times_mean_free_path_1e-16_ohm_m2": 15.0, "lowest_plasma_frequency_eV": 4.03, "highest_plasma_frequency_eV": 4.63, "resistivity_times_mean_free_path_along_best_axis_1e-16_ohm_m2": 14.1, "resistivity_times_mean_free_path_along_worst_axis_1e-16_ohm_m2": 17.2}, "ground_state": {"method": "r²SCAN", "program": "dft", "energy_above_hull_meV_per_atom": 0, "magnetic_order": "none"}, "notes_on_the_results": {"notes": ["The plasma frequency is 4.63 eV in the ab plane and 4.03 along c, with a root mean square of 4.44. On their own k-mesh, these sums have 0.47 states per eV and atom at the Fermi level.", "The resistivity times λ is 14.1 × 10⁻¹⁶ Ω m² in the ab plane and 17.2 along c, with a harmonic mean of 15.0."]}, "run_times": {"this_property": ["r²SCAN single point with band energies, 3 runs (5 atoms, 512 k-points): from 15 s (bands at 89 k-points) to 27 s (bands at 320 k-points) on 4 vCPUs (AMD EPYC), summing to 61 s.", "BoltzTraP2, band interpolation and Boltzmann transport, 2 runs (5 atoms, 3 bands): 7 s (180 irreducible k-points) and 8 s (89 irreducible k-points) on 4 vCPUs (AMD EPYC).", "Together these used 5.1 vCPU-minutes."]}}